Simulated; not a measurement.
{"formula": "Bi3GaS6", "space_group": "Cmc2_1", "property": "large polarons", "method": {"name": "r²SCAN+rVV10, by Fröhlich's model and Feynman's solution of it, from the band masses, the Born charges and the vibrations at Γ, with the response to a field in r²SCAN", "program": "dft", "known_error": "In our tests on six simple semiconductors and halides, the electrons' coupling lay within 20% of the value that follows from measurements in five (listed by Devreese, arXiv:cond-mat/0004497) and was half of it in CuCl (whose measured phonon we took from memory), and holes, edges of d or f bands and compounds of Pb, Bi or Po weren't tested."}, "notes": ["Spin–orbit coupling is left out. Where an edge is made of the levels of Bi, other than s levels, it can change that carrier's mass severalfold, and the other values change with the mass.", "Masses are in electron masses, at the polar phonons' energy from each band edge, and α is the Fröhlich coupling. The model leaves out short-range forces, which can trap a carrier whatever its α.", "Here k is in the reciprocal vectors of the cell that is given.", "The remaining notes are on the crystal's structure and ground state.", "Without spin–orbit coupling, the gap in r²SCAN+rVV10 of a compound of Pb, Bi or Po can be far wider than the real one, as it is in PbTe and Bi₂Te₃.", "With spin–orbit coupling a gap in r²SCAN+rVV10 is usually too narrow, so it needn't be nearer the real one than the gap without."], "caution": "Some of these results are doubtful; see the notes after them.", "values": {"electron_frohlich_coupling": 1.13, "electron_polaron_binding_meV": 30, "electron_polaron_mass_m_e": 0.49, "hole_frohlich_coupling": null, "hole_polaron_binding_meV": null, "hole_polaron_mass_m_e": null, "mean_longitudinal_polar_phonon_meV": 26}, "structure": {"cell": {"a": 10.984, "b": 13.597, "c": 6.538}, "sites": [["Bi", "4a", 0, 0.1019, 0], ["Bi", "8b", 0.1861, 0.3959, 0.0706], ["Ga", "4a", 0, 0.3022, 0.6146], ["S", "4a", 0, 0.2798, 0.2744], ["S", "4a", 0, 0.4553, 0.7572], ["S", "8b", 0.1608, 0.028, 0.2877], ["S", "8b", 0.1639, 0.2353, 0.7826]], "relaxed_in": "r²SCAN+rVV10", "starting_structure": "a calculated one from the Alexandria database"}, "ground_state": {"method": "r²SCAN+rVV10", "program": "dft", "energy_above_hull_meV_per_atom": 34, "magnetic_order": "none"}, "notes_on_the_results": {"notes": ["ε∞ is 11.01 and ε₀ is 63.3, and 1/ε∞ − 1/ε₀, as a mean over directions, is 0.0745. The longitudinal polar modes that screen most lie between 13 and 42 meV. One mean stands for them only roughly.", "Electrons, at a point near k = (0, 0, 0.43): the conductivity mass is 0.39, and α uses ⟨√m⟩² = 0.41. Summed over the polar modes, α is 1.13, and with a mean phonon of 26 meV the length √(ħ/2mω) is 18.9 Å. The polaron is bound by 29.7 meV, and its mass is 0.49.", "Holes, at the zone-boundary point k = (0, 1, 0): the conductivity mass is 0.61, and α uses ⟨√m⟩² = 0.93. Summed over the polar modes, α is 1.73, and with a mean phonon of 26 meV the length √(ħ/2mω) is 12.6 Å. The polaron is bound by 45.6 meV, and its mass is 1.0. With the band's anisotropy, the coupling is taken to add to the polaron's mass as α = 2.61 would in a round band. By direction and band, the masses run from about 0.23 to 3.4 or more, so one mass stands for them only roughly. None of these numbers for the holes counts as a value, since in r²SCAN+rVV10 another valley at a point near k = (0.5, 0.48, 0.47), or a flat stretch of the band, lies within 0.05 eV of their edge, and the model leaves that out."]}, "run_times": {"this_property": ["r²SCAN+rVV10 finite-difference Γ-point phonons with their ground state (20 atoms, 36 k-points): 6.3 min on 16 vCPUs (Intel Xeon).", "r²SCAN DFPT permittivity and Born charges with their ground state (20 atoms, 36 k-points, further k-points of its own for the field's response): 52 s on 16 vCPUs (AMD EPYC).", "r²SCAN+rVV10 single point with band energies, 4 runs (20 atoms, 24 k-points): from 13 s to 41 s (both of those: bands at 39 k-points) on 16 vCPUs, summing to 1.7 min.", "r²SCAN+rVV10 single point with band energies, 2 runs (20 atoms, 24 k-points): 20 s (bands at 1 k-point) and 27 s (bands at 5 k-points) on 4 vCPUs (Intel Xeon).", "Together these used 2.4 vCPU-hours."]}}